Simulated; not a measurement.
{"formula": "RbPaOBr4", "space_group": "C2/m", "property": "spin–orbit splittings at the band edges", "method": {"name": "r²SCAN with spin–orbit coupling", "program": "dft", "known_error": "In our tests on 11 semiconductors with no atom heavier than tellurium, r²SCAN's split-off energies were typically 5% under the measured ones (in Carrier and Wei, arXiv:cond-mat/0403409), while its gaps are usually too narrow, and its spin splittings have had only one test against measurement (Sakano et al., arXiv:1205.3005)."}, "notes": ["The bands, and so the gap, were made self-consistent with spin–orbit coupling, with no atom moved.", "The crystal has an inversion, which with time reversal keeps every level twofold, so no band's spins are split.", "Coordinates of k are in the reciprocal axes of the conventional cell.", "The remaining notes are on the crystal's structure and ground state.", "Few compounds of Pa have been made, so a missing competing phase is likelier than usual.", "Where empty 5f levels set the gap, that in r²SCAN+rVV10 can be far narrower than a hybrid functional's, and we haven't tested it against measurement.", "With spin–orbit coupling a gap in r²SCAN+rVV10 is usually too narrow, so it needn't be nearer the real one than the gap without."], "values": {"r²SCAN_gap_without_the_coupling_eV": 2.48, "r²SCAN_gap_with_the_coupling_eV": 2.27, "valence_top_at": "Γ", "conduction_bottom_at": "zone-boundary point k = (0.5, 0.5, 0)", "valence_spin_splitting_meV": 0, "valence_spin_splitting_coefficient_α_eV_Å": 0, "conduction_spin_splitting_meV": 0, "conduction_spin_splitting_coefficient_α_eV_Å": 0}, "structure": {"cell": {"a": 13.424, "b": 4.164, "c": 8.195, "beta": 108.15}, "sites": [["Rb", "2a", 0, 0, 0], ["Pa", "2d", 0, 0.5, 0.5], ["O", "2c", 0, 0, 0.5], ["Br", "4i", 0.3496, 0, 0.1801], ["Br", "4i", 0.3533, 0, 0.672]], "relaxed_in": "r²SCAN+rVV10", "starting_structure": "a guess, made by putting other elements into another crystal's structure, and relaxing or resizing it with learned potentials"}, "ground_state": {"method": "r²SCAN+rVV10", "program": "dft", "energy_above_hull_meV_per_atom": 0, "magnetic_order": "none"}, "notes_on_the_results": {"notes": ["Without the coupling, the conduction edge at the zone-boundary point k = (0.5, 0.5, 0) has three levels within 238 meV. With it, the second pair of levels there lies 312 meV higher than the first, and the third 386 meV higher. The closest fit to one threefold level has a split-off energy of 281 meV. That doesn't count as a value, since they may be unrelated f levels of Pa.", "Without the coupling, the valence edge isn't a threefold level that lies clear of the other bands, so it gets no split-off energy."]}, "run_times": {"this_property": ["r²SCAN single point, 2 runs (7 atoms): 13 s (60 k-points) and 23 s (200 k-points) on 4 vCPUs (Intel Xeon).", "r²SCAN single point with band energies, 2 runs (7 atoms, 60 k-points): 15 s (bands at 27 k-points) and 20 s (bands at 88 k-points) on 4 vCPUs (Intel Xeon).", "r²SCAN+SOC single point with band energies (7 atoms, 60 k-points, with a search for the band edges over many further k-points): 12 s on 16 vCPUs (Intel Xeon).", "Together these used 7.9 vCPU-minutes."]}}